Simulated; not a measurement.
{"material": "Rh₂P on InGaP₂(001)", "family": "metallic compounds on III–V and II–VI semiconductors", "design": {"semiconductor": "InGaP2", "face": "(001)", "contact": "Rh2P"}, "name": "Rh₂P on InGaP₂(001)", "semiconductor": "InGaP2", "semiconductor_face": "(001)", "contact": "Rh2P", "contact_structure": "relaxed from COD 1539071", "contact_space_group": "Fm-3m", "spin": "none, so any magnetic order is left out", "terminating_element": null, "segregated_element": null, "method": "Periodic cells of alternating semiconductor and contact, each with two interfaces and its own orientation of the contact, which takes the strain. The learned potential PET-MAD chose each cell's endings and arrangement. Our DFT code then relaxed all but the semiconductor's middle in r²SCAN (with that build's own PAW datasets, at 480 eV). That build's own runs of the bulk crystals set its energies and levels against tables of the crystals' lattices, energies of formation and HSE06 band edges. Those tables and the comparison with measurements were made beforehand, with older builds of our DFT code. A barrier joins r²SCAN's Fermi level to the bulk's HSE06 band edges through the electrostatic potential in that middle, with spin–orbit coupling in the valence edge. It and the interface energy are means of the cell's two interfaces. The interface energy is against the bulk semiconductor and the strained contact, whose strain energy is the learned potential's, at the chemical potentials given, which are in the middle of any range that is left free, and against the pure element for any added atoms. That with no reservoir has each cell at the potentials that favour it least, of those that the two crystals allow with the difference between the two mixed elements held as given. A relaxation has settled once its forces are under 0.12 eV/Å and the next step promises under 0.03 eV, or once they are under 0.35 eV/Å and two steps have gained under 0.03 eV.", "check_against_measurements": {"summary": "This method failed its comparison with measurements on such contacts. Against 47 published barriers of cleanly laid contacts on III–V crystals, nearly all pure metals and two on an antimony-covered face, it was 0.30 eV off (root mean square), and 0.19 eV too low on average. The difference between two contacts on one crystal was 0.22 eV off, which is worse than the 0.17 eV of predicting none, though the difference between two semiconductors under one metal did beat that. These compounds, the ordered alloys and interface energies are unchecked. So these values are this method's, and aren't known to be a real contact's.", "properties": {}}, "notes": ["every interface is clean and at 0 K; the search lets the outer 3 to 4 Å of each crystal mix, which for a reactive metal can take up most or all of the contact, as that may be only 11 Å thick", "the search is short and can miss the lowest arrangement, and the barriers have no image lowering or band bending", "the k-mesh is shifted to leave out the zone's centre, so states at a band's very edge aren't sampled; a negative barrier means that the Fermi level lies in the band, and its size is rough", "VASP supplied the band edges' small steps from the k-mesh to the true extrema, and the spin–orbit shift", "the two mixed elements' chemical potentials differ as the energies of formation of InP and GaP do, or as nearly as the contact allows", "InGaP₂ is an ordered crystal, which stands for the alloy with equal parts"], "caution": "Some of these results are doubtful; see the notes after them.", "electron_barrier_eV": 0.84, "hole_barrier_eV": 0.89, "hse06_band_gap_eV": 1.73, "interface_energy_J_per_m2": 0.85, "interface_energy_with_no_reservoir_J_per_m2": 0.95, "values_are": "means over the cells", "cells_without_a_result": 0, "barrier_standard_error_eV": 0.2, "barrier_standard_error_is": "from these cells' scatter", "chemical_potentials_against_the_elements_eV": {"In": -0.35, "Ga": -0.64, "P": -0.35, "Rh": -1.09}, "cells": [{"contact_face": "(100)", "contact_strains_percent": [2.8, 2.8], "area_angstrom2": 64.1, "formula": "Ga16In20P56Rh40", "electron_barrier_eV": 0.46, "hole_barrier_eV": 1.28, "interface_energy_J_per_m2": 0.68, "k_mesh": [4, 4, 1], "largest_force_eV_per_angstrom": 0.052, "relaxation_settled": true, "thickest_mixed_layer_angstrom": 0.0, "contact_atoms": 60, "contact_atoms_over_3.6_angstrom_from_the_semiconductors": 44, "structure_from_the_learned_potential": {"lattice_angstrom": [[8.004, 0.0, 0.0], [0.0, 8.004, 0.0], [4.021, 3.967, 39.533]], "species": ["Rh", "Rh", "Rh", "Rh", "Rh", "Rh", "Rh", "Rh", "P", "P", "P", "P", "Rh", "Rh", "Rh", "Rh", "Rh", "Rh", "Rh", "Rh", "P", "P", "P", "P", "In", "In", "In", "In", "P", "P", "P", "P", "Ga", "Ga", "Ga", "Ga", "P", "P", "P", "P", "In", "In", "In", "In", "P", "P", "P", "P", "Ga", "Ga", "Ga", "Ga", "P", "P", "P", "P", "In", "In", "In", "In", "P", "P", "P", "P", "Ga", "Ga", "Ga", "Ga", "P", "P", "P", "P", "In", "In", "In", "In", "P", "P", "P", "P", "Ga", "Ga", "Ga", "Ga", "P", "P", "P", "P", "In", "In", "In", "In", "P", "P", "P", "P", "Rh", "Rh", "Rh", "Rh", "Rh", "Rh", "Rh", "Rh", "P", "P", "P", "P", "Rh", "Rh", "Rh", "Rh", "Rh", "Rh", "Rh", "Rh", "P", "P", "P", "P", "Rh", "Rh", "Rh", "Rh", "Rh", "Rh", "Rh", "Rh", "P", "P", "P", "P"], "cartesian_positions_angstrom": [[3.983, 4.0, -15.503], [3.983, 8.002, -15.503], [7.985, 4.0, -15.503], [7.985, 8.002, -15.503], [5.985, 6.001, -15.493], [1.983, 6.001, -15.493], [5.985, 1.999, -15.493], [1.983, 1.999, -15.493], [3.984, 6.004, -14.17], [3.984, 2.001, -14.17], [7.986, 2.001, -14.17], [7.986, 6.004, -14.17], [3.985, 4.001, -12.757], [3.985, 8.003, -12.757], [7.987, 4.001, -12.757], [7.987, 8.003, -12.757], [5.986, 6.003, -12.742], [1.984, 6.003, -12.742], [1.984, 2.001, -12.742], [5.986, 2.001, -12.742], [5.986, 4.002, -11.579], [1.984, 8.004, -11.579], [5.986, 8.004, -11.579], [1.984, 4.002, -11.579], [6.01, 6.005, -9.869], [2.008, 6.005, -9.869], [2.008, 2.003, -9.869], [6.01, 2.003, -9.869], [4.008, 6.01, -8.339], [0.006, 6.01, -8.339], [0.006, 2.007, -8.339], [4.008, 2.007, -8.339], [0.003, 0.007, -7.022], [0.003, 4.009, -7.022], [4.005, 8.011, -7.022], [4.005, 4.009, -7.022], [6.006, -0.0, -5.73], [6.006, 4.002, -5.73], [2.004, 8.004, -5.73], [2.004, 4.002, -5.73], [6.003, 6.003, -4.164], [6.003, 2.001, -4.164], [2.001, 6.003, -4.164], [2.001, 2.001, -4.164], [8.004, 6.003, -2.616], [0.0, 2.001, -2.616], [4.002, 6.003, -2.616], [4.002, 2.001, -2.616], [0.0, 0.0, -1.308], [0.0, 4.002, -1.308], [4.002, 8.004, -1.308], [4.002, 4.002, -1.308], [6.003, 0.0, -0.0], [6.003, 4.002, -0.0], [2.001, 8.004, -0.0], [2.001, 4.002, -0.0], [6.003, 6.003, 1.549], [6.003, 2.001, 1.549], [2.001, 6.003, 1.549], [2.001, 2.001, 1.549], [8.004, 6.003, 3.098], [0.0, 2.001, 3.098], [4.002, 6.003, 3.098], [4.002, 2.001, 3.098], [0.0, 0.0, 4.406], [0.0, 4.002, 4.406], [4.002, 8.004, 4.406], [4.002, 4.002, 4.406], [6.004, -0.005, 5.717], [6.004, 3.995, 5.717], [2.002, 7.999, 5.717], [2.002, 3.995, 5.717], [1.998, 5.998, 7.252], [6.0, 5.998, 7.252], [1.998, 1.996, 7.253], [6.0, 1.996, 7.253], [8.001, 5.992, 8.817], [3.999, 5.992, 8.817], [3.999, 1.99, 8.819], [8.001, 1.99, 8.819], [8.002, 3.992, 10.109], [4.0, 3.992, 10.109], [8.002, 7.993, 10.11], [4.0, 7.993, 10.11], [1.999, 3.988, 11.426], [1.999, 7.99, 11.426], [6.001, 3.988, 11.426], [6.001, 7.99, 11.426], [2.002, 5.989, 12.958], [2.002, 1.987, 12.958], [6.004, 5.989, 12.958], [6.004, 1.987, 12.958], [3.999, 5.97, 14.668], [3.999, 1.968, 14.668], [8.001, 5.97, 14.668], [8.001, 1.968, 14.668], [1.998, 5.97, 15.833], [1.998, 1.968, 15.833], [6.0, 5.97, 15.833], [6.0, 1.968, 15.833], [3.999, 3.969, 15.847], [8.001, 3.969, 15.847], [8.001, 7.971, 15.847], [3.999, 7.971, 15.847], [2.0, 3.969, 17.259], [2.0, 7.971, 17.259], [6.002, 3.969, 17.259], [6.002, 7.971, 17.259], [8.002, 3.967, 18.594], [8.002, 7.969, 18.594], [4.0, 3.967, 18.594], [4.0, 7.969, 18.594], [6.002, 5.967, 18.582], [6.002, 1.965, 18.582], [2.0, 5.967, 18.582], [2.0, 1.965, 18.582], [4.001, 1.967, 19.957], [4.001, 5.969, 19.957], [8.003, 1.967, 19.957], [8.003, 5.969, 19.957], [6.002, 1.966, 21.311], [6.002, 5.968, 21.311], [2.0, 1.966, 21.311], [2.0, 5.968, 21.311], [4.002, 3.966, 21.312], [4.002, 7.968, 21.312], [8.004, 3.966, 21.312], [8.004, 7.968, 21.312], [2.001, 7.969, 22.665], [2.001, 3.967, 22.665], [6.003, 7.969, 22.665], [6.003, 3.967, 22.665]]}, "structure_relaxed_in_r2scan": {"lattice_angstrom": [[8.004, 0.0, 0.0], [0.0, 8.004, 0.0], [4.019, 3.969, 39.497]], "species": ["Rh", "Rh", "Rh", "Rh", "Rh", "Rh", "Rh", "Rh", "P", "P", "P", "P", "Rh", "Rh", "Rh", "Rh", "Rh", "Rh", "Rh", "Rh", "P", "P", "P", "P", "In", "In", "In", "In", "P", "P", "P", "P", "Ga", "Ga", "Ga", "Ga", "P", "P", "P", "P", "In", "In", "In", "In", "P", "P", "P", "P", "Ga", "Ga", "Ga", "Ga", "P", "P", "P", "P", "In", "In", "In", "In", "P", "P", "P", "P", "Ga", "Ga", "Ga", "Ga", "P", "P", "P", "P", "In", "In", "In", "In", "P", "P", "P", "P", "Ga", "Ga", "Ga", "Ga", "P", "P", "P", "P", "In", "In", "In", "In", "P", "P", "P", "P", "Rh", "Rh", "Rh", "Rh", "Rh", "Rh", "Rh", "Rh", "P", "P", "P", "P", "Rh", "Rh", "Rh", "Rh", "Rh", "Rh", "Rh", "Rh", "P", "P", "P", "P", "Rh", "Rh", "Rh", "Rh", "Rh", "Rh", "Rh", "Rh", "P", "P", "P", "P"], "cartesian_positions_angstrom": [[3.987, 4.001, -15.495], [3.987, 8.003, -15.495], [7.989, 4.001, -15.495], [7.989, 8.003, -15.495], [5.988, 6.002, -15.473], [1.986, 6.002, -15.473], [5.988, 2.0, -15.473], [1.986, 2.0, -15.473], [3.988, 6.002, -14.174], [3.988, 2.0, -14.174], [7.99, 2.0, -14.174], [7.99, 6.002, -14.174], [3.989, 4.001, -12.735], [3.989, 8.003, -12.735], [7.991, 4.001, -12.735], [7.991, 8.003, -12.735], [5.991, 6.002, -12.726], [1.989, 6.002, -12.726], [1.988, 2.0, -12.726], [5.991, 2.0, -12.726], [5.989, 4.001, -11.554], [1.987, 8.003, -11.554], [5.989, 8.003, -11.554], [1.987, 4.001, -11.554], [6.002, 6.002, -9.888], [2.0, 6.002, -9.888], [2.0, 2.001, -9.888], [6.002, 2.001, -9.888], [4.0, 6.003, -8.348], [-0.002, 6.003, -8.348], [-0.002, 2.001, -8.348], [4.0, 2.001, -8.348], [-0.001, 0.001, -7.038], [-0.001, 4.003, -7.038], [4.001, 8.005, -7.038], [4.001, 4.003, -7.038], [6.002, 0.0, -5.72], [6.002, 4.002, -5.72], [2.0, 8.004, -5.72], [2.0, 4.002, -5.72], [6.003, 6.003, -4.164], [6.003, 2.001, -4.164], [2.001, 6.003, -4.164], [2.001, 2.001, -4.164], [8.004, 6.003, -2.616], [0.0, 2.001, -2.616], [4.002, 6.003, -2.616], [4.002, 2.001, -2.616], [0.0, 0.0, -1.308], [0.0, 4.002, -1.308], [4.002, 8.004, -1.308], [4.002, 4.002, -1.308], [6.003, 0.0, 0.0], [6.003, 4.002, 0.0], [2.001, 8.004, 0.0], [2.001, 4.002, 0.0], [6.003, 6.003, 1.549], [6.003, 2.001, 1.549], [2.001, 6.003, 1.549], [2.001, 2.001, 1.549], [8.004, 6.003, 3.098], [0.0, 2.001, 3.098], [4.002, 6.003, 3.098], [4.002, 2.001, 3.098], [0.0, 0.0, 4.406], [0.0, 4.002, 4.406], [4.002, 8.004, 4.406], [4.002, 4.002, 4.406], [6.003, -0.004, 5.719], [6.003, 3.998, 5.719], [2.001, 8.0, 5.719], [2.001, 3.998, 5.719], [2.0, 5.998, 7.276], [6.002, 5.998, 7.275], [2.0, 1.996, 7.275], [6.002, 1.996, 7.274], [8.003, 5.993, 8.827], [4.001, 5.993, 8.827], [4.001, 1.991, 8.826], [8.003, 1.991, 8.826], [8.003, 3.991, 10.143], [4.001, 3.991, 10.143], [8.003, 7.993, 10.142], [4.001, 7.993, 10.142], [2.0, 3.988, 11.451], [2.0, 7.99, 11.451], [6.002, 3.988, 11.451], [6.002, 7.99, 11.451], [2.002, 5.989, 12.989], [2.002, 1.987, 12.989], [6.004, 5.989, 12.989], [6.004, 1.987, 12.989], [4.001, 5.974, 14.655], [4.001, 1.972, 14.655], [8.003, 5.974, 14.655], [8.003, 1.972, 14.655], [2.0, 5.975, 15.826], [2.0, 1.973, 15.826], [6.002, 5.975, 15.826], [6.002, 1.973, 15.826], [4.001, 3.974, 15.835], [8.003, 3.974, 15.835], [8.003, 7.976, 15.835], [4.001, 7.976, 15.835], [2.001, 3.972, 17.274], [2.001, 7.974, 17.274], [6.003, 3.972, 17.274], [6.003, 7.974, 17.274], [8.004, 3.97, 18.595], [8.004, 7.972, 18.595], [4.002, 3.97, 18.595], [4.002, 7.972, 18.595], [6.003, 5.971, 18.573], [6.003, 1.969, 18.573], [2.001, 5.971, 18.573], [2.001, 1.969, 18.573], [4.002, 1.968, 19.946], [4.002, 5.97, 19.946], [8.004, 1.968, 19.946], [8.004, 5.97, 19.946], [6.004, 1.967, 21.299], [6.004, 5.969, 21.299], [2.002, 1.967, 21.299], [2.002, 5.969, 21.299], [4.003, 3.968, 21.299], [4.003, 7.97, 21.299], [8.005, 3.968, 21.299], [8.005, 7.97, 21.299], [2.002, 7.97, 22.652], [2.002, 3.968, 22.652], [6.004, 7.97, 22.652], [6.004, 3.968, 22.652]]}}, {"contact_face": "(100)", "contact_strains_percent": [2.8, 2.8], "area_angstrom2": 80.1, "formula": "Ga21In23P70Rh51", "electron_barrier_eV": 0.93, "hole_barrier_eV": 0.8, "interface_energy_J_per_m2": 0.91, "rough_electron_barriers_at_the_semiconductors_upper_and_lower_faces_from_the_field_in_its_middle_eV": [0.84, 1.03], "k_mesh": [4, 4, 1], "largest_force_eV_per_angstrom": 0.064, "relaxation_settled": true, "thickest_mixed_layer_angstrom": 0.0, "contact_atoms": 81, "contact_atoms_over_3.6_angstrom_from_the_semiconductors": 58, "structure_from_the_learned_potential": {"lattice_angstrom": [[4.002, 8.004, 0.0], [-8.004, 4.002, 0.0], [2.955, -1.973, 39.59]], "species": ["P", "P", "P", "P", "P", "Rh", "Rh", "Rh", "Rh", "Rh", "Rh", "Rh", "Rh", "Rh", "Rh", "P", "P", "P", "P", "P", "Rh", "In", "In", "In", "In", "P", "P", "P", "P", "P", "Ga", "Ga", "Ga", "Ga", "Ga", "P", "P", "P", "P", "P", "In", "In", "In", "In", "In", "P", "P", "P", "P", "P", "Ga", "Ga", "Ga", "Ga", "Ga", "P", "P", "P", "P", "P", "In", "In", "In", "In", "In", "P", "P", "P", "P", "P", "Ga", "Ga", "Ga", "Ga", "Ga", "P", "P", "P", "P", "P", "In", "In", "In", "In", "In", "P", "P", "P", "P", "P", "Ga", "Ga", "Ga", "Ga", "Ga", "P", "P", "P", "P", "P", "Ga", "In", "In", "In", "In", "P", "P", "P", "P", "P", "Rh", "Rh", "Rh", "Rh", "Rh", "Rh", "Rh", "Rh", "Rh", "Rh", "P", "P", "P", "P", "P", "Rh", "Rh", "Rh", "Rh", "Rh", "Rh", "Rh", "Rh", "Rh", "Rh", "P", "P", "P", "P", "P", "Rh", "Rh", "Rh", "Rh", "Rh", "Rh", "Rh", "Rh", "Rh", "Rh", "P", "P", "P", "P", "P", "Rh", "Rh", "Rh", "Rh", "Rh", "Rh", "Rh", "Rh", "Rh", "Rh"], "cartesian_positions_angstrom": [[-3.12, 10.95, -14.222], [-0.686, 7.714, -14.134], [-1.524, 2.137, -14.143], [1.707, 4.528, -14.166], [-3.886, 5.35, -14.122], [-1.9, 9.332, -12.822], [-5.496, 4.128, -12.822], [0.093, 3.328, -12.8], [-0.319, 0.514, -12.788], [0.512, 6.132, -12.74], [-4.7, 9.747, -12.775], [-5.048, 6.97, -12.735], [-2.291, 6.537, -12.667], [-2.726, 3.694, -12.626], [0.906, 8.961, -12.624], [-6.695, 5.696, -11.736], [-1.075, 4.892, -11.588], [2.124, 7.327, -11.548], [-3.425, 8.278, -11.52], [-4.498, 2.526, -11.51], [-1.98, 9.514, -10.016], [-2.098, 1.858, -10.006], [-1.929, 6.705, -9.695], [2.101, 5.588, -9.589], [-5.996, 6.747, -9.543], [-0.216, 9.895, -8.487], [-3.676, 9.93, -8.411], [-0.125, 2.026, -8.351], [-3.949, 6.015, -8.292], [0.024, 6.074, -8.204], [-4.052, 3.917, -7.138], [-3.94, 8.026, -6.97], [0.079, -0.05, -7.11], [-0.128, 4.013, -6.989], [0.057, 8.067, -6.96], [-5.984, 4.01, -5.734], [1.973, 4.003, -5.741], [2.083, 8.005, -5.727], [-2.102, 3.989, -5.71], [-1.956, 8.005, -5.664], [-2.001, 10.005, -4.164], [-6.003, 6.003, -4.164], [2.001, 6.003, -4.164], [-2.001, 2.001, -4.164], [-2.001, 6.003, -4.164], [0.0, 10.005, -2.616], [-4.002, 6.003, -2.616], [-4.002, 10.005, -2.616], [0.0, 2.001, -2.616], [0.0, 6.003, -2.616], [-4.002, 4.002, -1.308], [-4.002, 8.004, -1.308], [0.0, 0.0, -1.308], [0.0, 4.002, -1.308], [0.0, 8.004, -1.308], [-6.003, 4.002, -0.0], [2.001, 4.002, -0.0], [2.001, 8.004, -0.0], [-2.001, 4.002, -0.0], [-2.001, 8.004, -0.0], [-2.001, 10.005, 1.549], [-6.003, 6.003, 1.549], [2.001, 6.003, 1.549], [-2.001, 2.001, 1.549], [-2.001, 6.003, 1.549], [0.0, 10.005, 3.098], [-4.002, 6.003, 3.098], [-4.002, 10.005, 3.098], [0.0, 2.001, 3.098], [0.0, 6.003, 3.098], [-4.002, 4.002, 4.406], [-4.002, 8.004, 4.406], [0.0, 0.0, 4.406], [0.0, 4.002, 4.406], [0.0, 8.004, 4.406], [-6.004, 3.996, 5.712], [1.997, 4.011, 5.72], [2.001, 7.977, 5.709], [-1.996, 4.005, 5.718], [-1.998, 7.993, 5.709], [-1.992, 1.981, 7.229], [-2.024, 9.993, 7.249], [-6.002, 6.004, 7.248], [-1.976, 6.007, 7.274], [1.979, 6.001, 7.296], [0.002, 9.988, 8.758], [-4.0, 6.05, 8.793], [-0.004, 1.945, 8.802], [-4.007, 10.004, 8.842], [-0.006, 5.973, 8.887], [-3.983, 4.009, 9.998], [-0.025, 8.044, 10.13], [-0.045, 3.892, 10.141], [-4.02, 8.023, 10.164], [-7.964, 3.987, 10.161], [-2.082, 3.974, 11.393], [-5.888, 4.045, 11.391], [2.007, 7.919, 11.46], [-2.027, 8.015, 11.475], [1.958, 3.983, 11.489], [1.377, 5.964, 12.637], [-1.324, 5.943, 12.912], [-2.187, 1.956, 12.969], [-1.796, 10.059, 12.991], [-5.592, 6.013, 13.07], [-3.35, 6.609, 14.666], [-0.111, 8.905, 14.718], [-6.715, 4.164, 14.764], [-0.849, 3.38, 14.779], [2.242, 5.779, 14.8], [-4.992, 5.382, 15.808], [-1.393, 10.551, 15.795], [-2.142, 4.988, 15.832], [-2.549, 2.174, 15.854], [-4.539, 8.167, 15.909], [-1.748, 7.763, 15.904], [1.044, 7.375, 15.968], [0.23, 1.768, 15.999], [0.676, 4.558, 15.989], [-4.189, 10.968, 15.98], [-3.765, 3.774, 17.241], [-2.953, 9.356, 17.318], [-0.562, 6.166, 17.335], [-6.139, 6.976, 17.352], [2.635, 8.565, 17.374], [-4.156, 10.964, 18.704], [-2.562, 2.171, 18.616], [-4.953, 5.358, 18.6], [0.645, 4.566, 18.71], [-1.756, 7.764, 18.652], [-4.551, 8.168, 18.67], [1.039, 7.362, 18.689], [-1.353, 10.57, 18.59], [0.247, 1.765, 18.708], [-2.162, 4.962, 18.621], [-6.553, 4.164, 20.021], [-0.958, 3.366, 20.031], [-3.354, 6.562, 20.006], [2.247, 5.765, 20.06], [-0.156, 8.973, 20.005], [0.246, 1.76, 21.42], [-2.155, 4.965, 21.363], [-4.56, 8.161, 21.387], [1.047, 7.367, 21.388], [-1.354, 10.567, 21.336], [-4.154, 10.966, 21.421], [-2.557, 2.163, 21.344], [-4.956, 5.364, 21.341], [0.643, 4.56, 21.42], [-1.757, 7.766, 21.366], [-6.159, 6.961, 22.75], [-0.551, 6.166, 22.733], [-2.959, 9.365, 22.727], [2.647, 8.567, 22.746], [-3.754, 3.767, 22.703], [0.658, 4.56, 24.146], [-1.757, 7.762, 24.077], [-4.16, 10.962, 24.157], [-2.555, 2.17, 24.057], [-4.956, 5.358, 24.064], [0.243, 1.766, 24.159], [-2.148, 4.96, 24.096], [-4.548, 8.154, 24.104], [1.047, 7.361, 24.086], [-1.364, 10.573, 24.06]]}, "structure_relaxed_in_r2scan": {"lattice_angstrom": [[4.002, 8.004, 0.0], [-8.004, 4.002, 0.0], [2.946, -1.969, 39.563]], "species": ["P", "P", "P", "P", "P", "Rh", "Rh", "Rh", "Rh", "Rh", "Rh", "Rh", "Rh", "Rh", "Rh", "P", "P", "P", "P", "P", "Rh", "In", "In", "In", "In", "P", "P", "P", "P", "P", "Ga", "Ga", "Ga", "Ga", "Ga", "P", "P", "P", "P", "P", "In", "In", "In", "In", "In", "P", "P", "P", "P", "P", "Ga", "Ga", "Ga", "Ga", "Ga", "P", "P", "P", "P", "P", "In", "In", "In", "In", "In", "P", "P", "P", "P", "P", "Ga", "Ga", "Ga", "Ga", "Ga", "P", "P", "P", "P", "P", "In", "In", "In", "In", "In", "P", "P", "P", "P", "P", "Ga", "Ga", "Ga", "Ga", "Ga", "P", "P", "P", "P", "P", "Ga", "In", "In", "In", "In", "P", "P", "P", "P", "P", "Rh", "Rh", "Rh", "Rh", "Rh", "Rh", "Rh", "Rh", "Rh", "Rh", "P", "P", "P", "P", "P", "Rh", "Rh", "Rh", "Rh", "Rh", "Rh", "Rh", "Rh", "Rh", "Rh", "P", "P", "P", "P", "P", "Rh", "Rh", "Rh", "Rh", "Rh", "Rh", "Rh", "Rh", "Rh", "Rh", "P", "P", "P", "P", "P", "Rh", "Rh", "Rh", "Rh", "Rh", "Rh", "Rh", "Rh", "Rh", "Rh"], "cartesian_positions_angstrom": [[-3.104, 10.955, -14.226], [-0.679, 7.714, -14.136], [-1.502, 2.13, -14.152], [1.722, 4.526, -14.171], [-3.872, 5.34, -14.115], [-1.889, 9.321, -12.804], [-5.479, 4.123, -12.798], [0.119, 3.325, -12.792], [-0.314, 0.522, -12.769], [0.518, 6.126, -12.727], [-4.688, 9.743, -12.747], [-5.041, 6.953, -12.701], [-2.276, 6.526, -12.609], [-2.706, 3.673, -12.581], [0.907, 8.948, -12.613], [-6.696, 5.685, -11.719], [-1.031, 4.873, -11.556], [2.124, 7.327, -11.542], [-3.433, 8.263, -11.524], [-4.492, 2.53, -11.511], [-2.022, 9.528, -10.023], [-2.09, 1.917, -10.04], [-1.937, 6.718, -9.713], [2.083, 5.612, -9.583], [-5.975, 6.785, -9.544], [-0.207, 9.91, -8.491], [-3.681, 9.914, -8.391], [-0.107, 2.022, -8.368], [-3.945, 6.001, -8.297], [-0.002, 6.072, -8.212], [-4.056, 3.913, -7.13], [-3.956, 8.003, -6.964], [0.075, -0.048, -7.11], [-0.133, 4.004, -6.993], [0.039, 8.072, -6.974], [-5.992, 4.009, -5.734], [1.961, 4.004, -5.738], [2.072, 8.007, -5.74], [-2.105, 3.988, -5.71], [-1.963, 8.007, -5.665], [-2.001, 10.005, -4.164], [-6.003, 6.003, -4.164], [2.001, 6.003, -4.164], [-2.001, 2.001, -4.164], [-2.001, 6.003, -4.164], [0.0, 10.005, -2.616], [-4.002, 6.003, -2.616], [-4.002, 10.005, -2.616], [0.0, 2.001, -2.616], [0.0, 6.003, -2.616], [-4.002, 4.002, -1.308], [-4.002, 8.004, -1.308], [0.0, 0.0, -1.308], [0.0, 4.002, -1.308], [0.0, 8.004, -1.308], [-6.003, 4.002, 0.0], [2.001, 4.002, 0.0], [2.001, 8.004, 0.0], [-2.001, 4.002, 0.0], [-2.001, 8.004, 0.0], [-2.001, 10.005, 1.549], [-6.003, 6.003, 1.549], [2.001, 6.003, 1.549], [-2.001, 2.001, 1.549], [-2.001, 6.003, 1.549], [0.0, 10.005, 3.098], [-4.002, 6.003, 3.098], [-4.002, 10.005, 3.098], [0.0, 2.001, 3.098], [0.0, 6.003, 3.098], [-4.002, 4.002, 4.406], [-4.002, 8.004, 4.406], [0.0, 0.0, 4.406], [0.0, 4.002, 4.406], [0.0, 8.004, 4.406], [-6.004, 3.996, 5.712], [1.998, 4.012, 5.721], [1.998, 7.977, 5.713], [-1.996, 4.004, 5.717], [-1.998, 7.994, 5.712], [-1.994, 1.981, 7.236], [-2.019, 9.993, 7.255], [-5.995, 6.002, 7.25], [-1.973, 6.002, 7.277], [1.98, 5.998, 7.305], [0.003, 9.993, 8.768], [-3.995, 6.032, 8.793], [0.002, 1.944, 8.796], [-4.001, 9.999, 8.839], [-0.008, 5.968, 8.892], [-3.982, 4.006, 10.028], [-0.017, 8.041, 10.136], [-0.04, 3.88, 10.151], [-4.015, 8.01, 10.152], [-7.979, 3.986, 10.155], [-2.076, 3.963, 11.422], [-5.909, 4.056, 11.404], [2.019, 7.918, 11.47], [-2.033, 8.007, 11.471], [1.979, 3.986, 11.479], [1.365, 5.957, 12.618], [-1.305, 5.95, 12.908], [-2.234, 1.944, 12.983], [-1.785, 10.057, 12.974], [-5.534, 6.021, 13.067], [-3.348, 6.617, 14.676], [-0.121, 8.895, 14.688], [-6.697, 4.176, 14.785], [-0.841, 3.414, 14.778], [2.213, 5.793, 14.806], [-4.986, 5.385, 15.811], [-1.391, 10.56, 15.791], [-2.14, 4.999, 15.85], [-2.551, 2.197, 15.805], [-4.545, 8.182, 15.901], [-1.747, 7.772, 15.916], [1.038, 7.395, 15.98], [0.232, 1.782, 15.993], [0.665, 4.573, 16.016], [-4.189, 10.976, 15.967], [-3.753, 3.774, 17.258], [-2.958, 9.36, 17.332], [-0.555, 6.18, 17.369], [-6.141, 6.995, 17.379], [2.638, 8.558, 17.383], [-4.152, 10.969, 18.698], [-2.554, 2.17, 18.588], [-4.951, 5.367, 18.583], [0.649, 4.575, 18.73], [-1.756, 7.769, 18.657], [-4.551, 8.175, 18.668], [1.046, 7.367, 18.697], [-1.348, 10.57, 18.575], [0.25, 1.769, 18.699], [-2.156, 4.966, 18.623], [-6.548, 4.167, 20.017], [-0.952, 3.367, 20.036], [-3.352, 6.563, 20.012], [2.25, 5.772, 20.072], [-0.156, 8.975, 20.006], [0.248, 1.765, 21.421], [-2.15, 4.965, 21.362], [-4.559, 8.164, 21.381], [1.051, 7.373, 21.389], [-1.349, 10.572, 21.32], [-4.145, 10.969, 21.418], [-2.554, 2.166, 21.325], [-4.952, 5.365, 21.326], [0.647, 4.568, 21.437], [-1.756, 7.769, 21.369], [-6.158, 6.961, 22.74], [-0.552, 6.169, 22.732], [-2.957, 9.365, 22.716], [2.654, 8.567, 22.737], [-3.747, 3.769, 22.684], [0.658, 4.566, 24.166], [-1.756, 7.769, 24.081], [-4.159, 10.965, 24.158], [-2.548, 2.171, 24.044], [-4.946, 5.36, 24.049], [0.256, 1.768, 24.168], [-2.142, 4.962, 24.1], [-4.549, 8.152, 24.097], [1.047, 7.366, 24.083], [-1.358, 10.58, 24.043]]}}, {"contact_face": "(110)", "contact_strains_percent": [2.8, -3.1], "area_angstrom2": 64.1, "formula": "Ga16In22P53Rh42", "electron_barrier_eV": 1.14, "hole_barrier_eV": 0.59, "interface_energy_J_per_m2": 0.97, "k_mesh": [6, 2, 1], "largest_force_eV_per_angstrom": 0.074, "relaxation_settled": true, "thickest_mixed_layer_angstrom": 0.0, "contact_atoms": 63, "contact_atoms_over_3.6_angstrom_from_the_semiconductors": 45, "structure_from_the_learned_potential": {"lattice_angstrom": [[4.002, 4.002, 0.0], [-8.004, 8.004, 0.0], [2.667, -2.689, 39.306]], "species": ["Rh", "Rh", "Rh", "Rh", "P", "Rh", "Rh", "P", "P", "P", "P", "P", "Rh", "Rh", "Rh", "Rh", "Rh", "Rh", "In", "In", "In", "In", "In", "P", "P", "P", "P", "Ga", "Ga", "Ga", "Ga", "P", "P", "P", "P", "In", "In", "In", "In", "P", "P", "P", "P", "Ga", "Ga", "Ga", "Ga", "P", "P", "P", "P", "In", "In", "In", "In", "P", "P", "P", "P", "Ga", "Ga", "Ga", "Ga", "P", "P", "P", "P", "In", "In", "In", "In", "P", "P", "P", "P", "Ga", "Ga", "Ga", "Ga", "P", "P", "P", "P", "In", "In", "In", "In", "In", "Rh", "Rh", "Rh", "Rh", "Rh", "Rh", "P", "P", "P", "P", "P", "Rh", "Rh", "P", "Rh", "Rh", "Rh", "Rh", "P", "P", "P", "Rh", "Rh", "Rh", "Rh", "Rh", "Rh", "P", "P", "P", "Rh", "Rh", "Rh", "Rh", "Rh", "Rh", "P", "P", "P", "Rh", "Rh", "Rh", "Rh", "Rh", "Rh"], "cartesian_positions_angstrom": [[-5.647, 7.647, -14.196], [1.639, 4.375, -14.196], [-0.358, 2.39, -14.164], [-3.651, 9.631, -14.161], [-6.007, 10.015, -14.144], [-3.001, 5.009, -14.12], [-0.995, 7.001, -14.117], [-0.679, 4.698, -14.106], [-3.322, 7.32, -14.099], [-2.682, 10.653, -12.34], [-1.322, 1.37, -12.342], [-4.0, 4.008, -12.276], [-7.01, 8.968, -12.235], [3.003, 3.051, -12.235], [-4.369, 6.359, -12.055], [0.369, 5.66, -12.046], [-1.712, 3.699, -11.975], [-2.285, 8.322, -11.98], [-4.782, 8.814, -10.672], [0.783, 3.199, -10.664], [-2.0, 6.004, -10.317], [-2.212, 2.432, -9.653], [-1.791, 9.584, -9.654], [-4.005, 9.898, -8.421], [-0.002, 2.115, -8.416], [-3.77, 5.945, -8.281], [-0.231, 6.068, -8.278], [0.003, 8.008, -6.928], [-3.975, 7.981, -7.019], [0.002, 0.003, -7.15], [-0.02, 4.034, -7.018], [-2.012, 8.014, -5.669], [-6.018, 7.991, -5.765], [2.022, 4.015, -5.764], [-1.984, 3.992, -5.669], [-2.001, 6.003, -4.164], [-6.003, 6.003, -4.164], [2.001, 2.001, -4.164], [2.001, 6.003, -4.164], [0.0, 6.003, -2.616], [-4.002, 6.003, -2.616], [-4.002, 10.005, -2.616], [0.0, 2.001, -2.616], [0.0, 8.004, -1.308], [-4.002, 8.004, -1.308], [0.0, 0.0, -1.308], [0.0, 4.002, -1.308], [-2.001, 8.004, -0.0], [-6.003, 8.004, -0.0], [2.001, 4.002, -0.0], [-2.001, 4.002, -0.0], [-2.001, 6.003, 1.549], [-6.003, 6.003, 1.549], [2.001, 2.001, 1.549], [2.001, 6.003, 1.549], [0.0, 6.003, 3.098], [-4.002, 6.003, 3.098], [-4.002, 10.005, 3.098], [0.0, 2.001, 3.098], [0.0, 8.004, 4.406], [-4.002, 8.004, 4.406], [0.0, 0.0, 4.406], [0.0, 4.002, 4.406], [-2.009, 8.015, 5.7], [-6.009, 8.034, 5.721], [2.008, 3.962, 5.721], [-1.992, 3.981, 5.7], [-2.002, 5.998, 7.222], [-1.955, 1.972, 7.243], [-2.051, 10.026, 7.245], [-6.003, 10.0, 7.345], [-4.026, 6.003, 8.726], [0.021, 5.983, 8.727], [-0.022, 1.979, 8.899], [-3.982, 10.009, 8.902], [-4.001, 3.992, 9.994], [-0.033, 4.045, 10.114], [-3.964, 7.938, 10.114], [-8.003, 7.997, 10.278], [-1.927, 7.748, 11.364], [-2.071, 4.227, 11.363], [-5.885, 7.976, 11.518], [1.884, 4.002, 11.521], [1.571, 6.217, 12.757], [-5.587, 5.76, 12.758], [-1.996, 5.984, 13.412], [-4.807, 8.769, 13.762], [0.812, 3.206, 13.77], [-4.308, 6.277, 15.08], [0.314, 5.708, 15.086], [-1.65, 3.619, 15.15], [-2.347, 8.363, 15.146], [-4.953, 10.995, 15.338], [0.96, 0.979, 15.338], [-4.0, 3.993, 15.383], [2.643, 5.31, 15.444], [-6.635, 6.67, 15.446], [-0.688, 4.673, 17.203], [-3.312, 7.314, 17.21], [-2.997, 4.992, 17.225], [-1.008, 6.997, 17.221], [-5.999, 9.991, 17.245], [1.624, 4.341, 17.266], [-5.619, 7.634, 17.27], [-0.362, 2.348, 17.298], [-3.633, 9.63, 17.3], [-4.003, 3.991, 19.253], [-6.653, 6.643, 19.254], [-1.35, 1.336, 19.242], [0.304, 5.669, 19.219], [-2.321, 8.296, 19.244], [-5.007, 10.989, 19.212], [-6.993, 8.986, 19.21], [-1.684, 3.684, 19.232], [-4.31, 6.312, 19.235], [-3.33, 7.32, 21.219], [-6.008, 9.998, 21.19], [-0.669, 4.655, 21.205], [-3.007, 4.982, 21.23], [-5.672, 7.655, 21.205], [-0.339, 2.315, 21.18], [1.664, 4.331, 21.181], [-0.991, 6.985, 21.23], [-3.665, 9.661, 21.206], [-6.686, 6.675, 23.154], [-1.334, 1.319, 23.156], [-3.99, 3.972, 23.167], [-2.338, 8.319, 23.197], [-5.031, 11.004, 23.167], [0.346, 5.624, 23.191], [-1.639, 3.636, 23.179], [-4.342, 6.333, 23.199], [-7.014, 9.015, 23.175]]}, "structure_relaxed_in_r2scan": {"lattice_angstrom": [[4.002, 4.002, 0.0], [-8.004, 8.004, 0.0], [2.667, -2.687, 39.296]], "species": ["Rh", "Rh", "Rh", "Rh", "P", "Rh", "Rh", "P", "P", "P", "P", "P", "Rh", "Rh", "Rh", "Rh", "Rh", "Rh", "In", "In", "In", "In", "In", "P", "P", "P", "P", "Ga", "Ga", "Ga", "Ga", "P", "P", "P", "P", "In", "In", "In", "In", "P", "P", "P", "P", "Ga", "Ga", "Ga", "Ga", "P", "P", "P", "P", "In", "In", "In", "In", "P", "P", "P", "P", "Ga", "Ga", "Ga", "Ga", "P", "P", "P", "P", "In", "In", "In", "In", "P", "P", "P", "P", "Ga", "Ga", "Ga", "Ga", "P", "P", "P", "P", "In", "In", "In", "In", "In", "Rh", "Rh", "Rh", "Rh", "Rh", "Rh", "P", "P", "P", "P", "P", "Rh", "Rh", "P", "Rh", "Rh", "Rh", "Rh", "P", "P", "P", "Rh", "Rh", "Rh", "Rh", "Rh", "Rh", "P", "P", "P", "Rh", "Rh", "Rh", "Rh", "Rh", "Rh", "P", "P", "P", "Rh", "Rh", "Rh", "Rh", "Rh", "Rh"], "cartesian_positions_angstrom": [[-5.632, 7.632, -14.206], [1.626, 4.387, -14.204], [-0.358, 2.42, -14.155], [-3.651, 9.599, -14.156], [-6.007, 10.014, -14.159], [-2.991, 5.012, -14.122], [-1.0, 6.988, -14.117], [-0.678, 4.708, -14.184], [-3.32, 7.3, -14.168], [-2.684, 10.649, -12.383], [-1.318, 1.369, -12.382], [-3.999, 4.004, -12.317], [-7.015, 8.954, -12.245], [3.009, 3.063, -12.243], [-4.399, 6.348, -12.041], [0.404, 5.666, -12.029], [-1.725, 3.724, -11.95], [-2.272, 8.294, -11.955], [-4.753, 8.831, -10.713], [0.751, 3.179, -10.708], [-2.006, 6.007, -10.303], [-2.199, 2.439, -9.646], [-1.801, 9.574, -9.648], [-4.014, 9.912, -8.412], [0.012, 2.096, -8.41], [-3.778, 5.946, -8.274], [-0.225, 6.064, -8.277], [0.001, 8.005, -6.925], [-3.986, 7.988, -7.016], [0.0, 0.001, -7.14], [-0.014, 4.021, -7.016], [-2.012, 8.013, -5.671], [-6.024, 7.99, -5.754], [2.023, 4.016, -5.753], [-1.988, 3.994, -5.671], [-2.001, 6.003, -4.164], [-6.003, 6.003, -4.164], [2.001, 2.001, -4.164], [2.001, 6.003, -4.164], [0.0, 6.003, -2.616], [-4.002, 6.003, -2.616], [-4.002, 10.005, -2.616], [0.0, 2.001, -2.616], [0.0, 8.004, -1.308], [-4.002, 8.004, -1.308], [0.0, 0.0, -1.308], [0.0, 4.002, -1.308], [-2.001, 8.004, 0.0], [-6.003, 8.004, 0.0], [2.001, 4.002, 0.0], [-2.001, 4.002, 0.0], [-2.001, 6.003, 1.549], [-6.003, 6.003, 1.549], [2.001, 2.001, 1.549], [2.001, 6.003, 1.549], [0.0, 6.003, 3.098], [-4.002, 6.003, 3.098], [-4.002, 10.005, 3.098], [0.0, 2.001, 3.098], [0.0, 8.004, 4.406], [-4.002, 8.004, 4.406], [0.0, 0.0, 4.406], [0.0, 4.002, 4.406], [-2.008, 8.015, 5.702], [-6.007, 8.031, 5.721], [2.005, 3.968, 5.721], [-1.994, 3.985, 5.701], [-2.002, 5.999, 7.222], [-1.959, 1.976, 7.246], [-2.045, 10.023, 7.246], [-6.004, 10.001, 7.341], [-4.021, 6.006, 8.734], [0.016, 5.986, 8.734], [-0.023, 1.976, 8.888], [-3.98, 10.017, 8.888], [-4.003, 3.995, 9.993], [-0.027, 4.037, 10.114], [-3.977, 7.954, 10.114], [-8.006, 7.997, 10.269], [-1.931, 7.76, 11.366], [-2.073, 4.225, 11.364], [-5.902, 7.997, 11.515], [1.896, 3.991, 11.517], [1.565, 6.206, 12.751], [-5.567, 5.781, 12.748], [-2.0, 5.987, 13.402], [-4.827, 8.742, 13.809], [0.823, 3.241, 13.815], [-4.284, 6.266, 15.052], [0.286, 5.72, 15.058], [-1.661, 3.593, 15.14], [-2.342, 8.396, 15.13], [-4.946, 11.002, 15.345], [0.946, 0.977, 15.346], [-4.004, 3.993, 15.42], [2.64, 5.309, 15.485], [-6.64, 6.674, 15.483], [-0.707, 4.672, 17.271], [-3.3, 7.313, 17.285], [-2.994, 5.0, 17.224], [-1.02, 6.992, 17.22], [-5.999, 9.988, 17.261], [1.592, 4.341, 17.259], [-5.588, 7.632, 17.257], [-0.376, 2.36, 17.308], [-3.621, 9.618, 17.306], [-4.008, 3.992, 19.278], [-6.647, 6.639, 19.261], [-1.356, 1.334, 19.242], [0.297, 5.681, 19.225], [-2.313, 8.293, 19.262], [-5.006, 10.991, 19.203], [-6.988, 8.977, 19.198], [-1.701, 3.691, 19.246], [-4.309, 6.307, 19.248], [-3.331, 7.32, 21.227], [-6.007, 9.996, 21.172], [-0.671, 4.651, 21.199], [-3.008, 4.993, 21.244], [-5.665, 7.662, 21.199], [-0.33, 2.315, 21.155], [1.655, 4.326, 21.158], [-0.998, 6.977, 21.241], [-3.668, 9.658, 21.2], [-6.689, 6.68, 23.137], [-1.331, 1.314, 23.121], [-3.99, 3.966, 23.156], [-2.336, 8.32, 23.196], [-5.035, 11.014, 23.137], [0.358, 5.619, 23.173], [-1.633, 3.621, 23.153], [-4.352, 6.339, 23.201], [-7.02, 9.017, 23.15]]}}], "notes_on_the_results": {"notes": ["the search could add or remove atoms at the chemical potentials given, as if from a reservoir, and the interface energy includes what that gained; had the two crystals been their only source, with pure elements left over or the alloy's proportions shifted, the same cells would give 0.95 J/m², or less if those elements reacted in turn", "along (001) this ordered alloy is a stack of pure planes, and the search tried only three of each face's four endings, so which parent compound's layer meets the contact, and a surplus of up to a plane, may come from that limit or from only a slight preference"]}, "run_times": ["structure search with the learned potential PET-MAD, 3 runs (132 to 165 atoms): 857 to 1,042 s each on 16 vCPUs (AMD EPYC).", "r²SCAN relaxation of a contact's cell in our DFT code, 3 runs (132 to 165 atoms): 58 to 106 s each on 16 vCPUs (AMD EPYC, Intel Xeon).", "r²SCAN single point of a contact's cell in our DFT code, 2 runs (132 to 133 atoms): 59 to 69 s each on 16 vCPUs (AMD EPYC).", "r²SCAN single point of the bulk semiconductor in our DFT code (4 atoms): 4 s on 16 vCPUs (AMD EPYC).", "r²SCAN single points of the bulk references in our DFT code, 6 runs (1 to 4 atoms): 3 to 11 s each on 8 vCPUs (AMD EPYC, Intel Xeon).", "r²SCAN single point of a contact's cell in our DFT code (165 atoms): 93 s on 32 vCPUs (AMD EPYC)."]}